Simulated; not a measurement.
{"formula": "Ge2Sb2Te5", "space_group": "P-3m1", "property": "electric field gradients and quadrupole couplings", "method": {"name": "r²SCAN+rVV10", "program": "dft", "known_error": "In our tests on 74 crystals, 83 quadrupole couplings of various elements lay typically 10% from the measured ones, and within 25% four times in five, though small ones can be far off."}, "notes": ["The gradients are for atoms at rest. Vzz is the tensor's principal value of largest size. A coupling is the size of eQVzz/h, for the isotope's tabulated quadrupole moment Q (Stone, IAEA, INDC(NDS)-0833, 2021). A site's number counts its element's sites in the structure's order.", "Spin–orbit coupling is left out, which can move the gradients at and beside Sb and Te. In our tests it moved some heavy elements' by next to nothing, and Bi's in Bi₂Se₃ by over half."], "caution": "Some of these results are doubtful; see the notes after them.", "values": {"sites": {"Ge": {"Vzz_1e21_V_per_m2": -1.98, "asymmetry": 0.0, "isotope": "73Ge", "quadrupole_coupling_size_MHz": 9.39, "highest_NQR_line_MHz": 1.57}, "Sb": {"Vzz_1e21_V_per_m2": 2.86, "asymmetry": 0.0, "Vzz_axis": "along c", "isotope": "121Sb", "quadrupole_coupling_size_MHz": 37.6, "highest_NQR_line_MHz": 11.3}, "Te1": {"Vzz_1e21_V_per_m2": 14.9, "asymmetry": 0.0}, "Te2": {"Vzz_1e21_V_per_m2": -13.3, "asymmetry": 0.0}, "Te3": {"Vzz_1e21_V_per_m2": 0.92, "asymmetry": 0.0}}}, "structure": {"cell": {"a": 4.212, "c": 17.708}, "sites": [["Ge", "2c", 0, 0, 0.3343], ["Sb", "2d", "1/3", "2/3", 0.1138], ["Te", "1a", 0, 0, 0], ["Te", "2d", "1/3", "2/3", 0.4136], ["Te", "2d", "1/3", "2/3", 0.7877]], "relaxed_in": "r²SCAN+rVV10", "starting_structure": "a calculated one from the Materials Project"}, "ground_state": {"method": "r²SCAN+rVV10", "program": "dft", "energy_above_hull_meV_per_atom": 29, "magnetic_order": "none"}, "notes_on_the_results": {"notes": ["At Sb, a coarser mesh of k-points changes the gradient by 6%.", "By Löwdin's projections, Sb's p orbital along the axis of Vzz holds 0.92 electrons, and the two across it 0.95 each on average. These counts move charge from anions to cations, so they compare only between sites with like neighbours, and to about 0.03 electron. So small an imbalance says little about the gradient.", "At Ge, Te1, Te2 and Te3, a coarser mesh of k-points may change the gradient by up to a quarter, or by 0.04 × 10²¹ V/m² where it is small.", "The remaining notes are on the crystal's structure and ground state.", "Another structure of this formula, one from the Materials Project in space group P-3m1 too but with its atoms arranged differently, lies 5 meV per atom below the crystal.", "The ground state's bands, in r²SCAN+rVV10, touch or overlap only slightly, and that functional can close a real gap.", "Spin–orbit coupling takes the ground state's density of states at the Fermi level from 0.06 to 0.03 per eV per atom."]}, "run_times": {"this_property": ["r²SCAN+rVV10 single point with electric field gradients, 2 runs (9 atoms): 21 s (900 k-points) and 28 s (1,815 k-points) on 16 vCPUs.", "r²SCAN+rVV10 single point (9 atoms, 441 k-points): 16 s on 16 vCPUs (Intel Xeon).", "Together these used 17 vCPU-minutes."]}}